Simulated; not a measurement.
{"property": "core-level binding energies and their shifts (XPS)", "surface": "hydroxylated α-Al₂O₃(0001), with 15.3 bridging OH per nm²", "species": "SiH(NMe2)3 (tris(dimethylamino)silane), adsorbed whole. No atom of it is within bonding distance of the surface. It accepts 2 hydrogen bonds.", "structure_from": "r²SCAN+rVV10 in our DFT code relaxed it, after a search with a learned potential. It's the lowest structure found in which the adsorbate stays whole, and its reactions, which may lead lower, weren't searched for. In that functional it lies at -0.87 eV from the clean slab and the free adsorbate.", "series": ["Core levels after adsorption of the dimethylaminosilanes on hydroxylated α-Al₂O₃(0001), with 15.3 bridging OH per nm², changing the number of amino groups", "Core levels after adsorption of SiH(NMe2)3 on hydroxylated crystalline oxides, changing the oxide", "Core levels after adsorption of SiH(NMe2)3 on the metals, nitrides and oxides that meet in selective deposition, changing the surface", "Core levels after adsorption of SiH(NMe2)3 on α-Al₂O₃(0001), changing how the surface is ended"], "slab": "The slab was cut from the bulk crystal, with 4 Al–O₃–Al layers, of which the lowest is held. Each outer Al was replaced by three H. Its back is bare and relaxed. Here its cell has 49 Al, 84 O, 40 H, Si, 6 C and 3 N in all, on 1.37 nm², which makes 0.73 of the added species per nm².", "definition": "A binding energy is the energy that takes one electron out of that atom's core shell, with the other electrons relaxed and the nuclei held, as in the main line of an X-ray photoelectron spectrum (XPS). It counts from the clean face's vacuum level, with the substrate's own lines held where they are on the clean face, as spectra are aligned in practice. A measured spectrum counts from the sample's Fermi level, and so lies several eV lower, so it's the distances between the lines here, the substrate's included, that compare with one. A shift is this line less the other, so that a positive one is a higher binding energy. Its initial-state part is the change in the depth of the shell's Kohn–Sham level without a hole, and its final-state part is the rest, which is negative where the hole is better screened. Satellites, multiplets and vibrations are left out.", "method": "Plane-wave PAW DFT in VASP 6.6.1, in r²SCAN, HSE06 and PBEsol, all on that one structure, with a cutoff of 450 eV, real-space projectors, Gaussian smearing of 0.05 eV, the Γ point, and the Coulomb kernel cut off across the vacuum. The PAW files are Al_GW, O, H, Si_GW, C and N_GW. Each energy is the difference of two self-consistent total energies, with and without the hole (ΔSCF). The hole is spherical and has no spin, and the rest of the core is frozen. The runs have no spin. The electron leaves the slab. Our own classical correction turns the thin slab, with a hole in every cell, into a thick solid with one hole. It treats the hole as a charge in a layered dielectric (after Komsa and Pasquarello, Phys. Rev. Lett. 110, 095505, 2013), whose permittivity is the slab's own answer to a field in r²SCAN. With a hole the bands' fillings are held, with few or no empty bands, so VASP's warnings of too few bands and of their order are expected. The energy is minimised until a step gains under 3 meV, or for at most 16 steps (twice, if those still gain over 30), in PBEsol from the ground state's orbitals, and then in each other functional from the last one's. That aims at the state which grows out of the ground state, though where the hole pulls an empty level down, electrons can drift into it. Charges are Bader's, from critic2, and count the hole's own. They're only a rough guide to a shift, since a hole makes its atom's basin swell, and the border between two atoms of one element moves easily. So a species' gain of Bader electrons overstates what the hole draws from the slab, most of all where its atom is bonded to the surface. A bond here is a distance within about 0.4 Å of the sum of two covalent radii.", "scale": "The calculation gives only differences, so each functional is made to match one measured line of each element, which no shift depends on: Si 2p3/2 at 107.1 eV in SiH4 gas (our estimate from the 107.3 eV that Ozaki et al., 2016 give for Si 2p, which we take for the doublet's centre); N 1s at 405.52 eV in NH3 gas (as given by Jana and Herbert, 2023); C 1s at 290.84 eV in CH4 gas (as given by Wang and Chong, 2025); Al 2p3/2 at 72.7 eV from the Fermi level in aluminium (as given by Preobrajenski et al., 2021), with HSE06 made to match r²SCAN on AlCl3 gas instead; O 1s at 539.9 eV in H2O gas (as given by Ozaki et al., 2016). ", "known_errors": "Our lab check was on OH, water and small molecules on oxides, half of them on TiO₂. r²SCAN missed 14 measured shifts between two lines of one element in one sample by 0.30 eV on average, or 11% of their mean size (HSE06 by 0.31 eV and PBEsol by 0.29 eV), and by 1.1 at most, and had the right sign in 14 of the 14 of 0.2 eV or more. It missed 4 distances between lines of unlike elements by 0.34 eV on average, or 0.16% (HSE06 by 0.26 eV and PBEsol by 0.53 eV), and by 0.5 at most. That met our own marks. It had no case like this one, with such a species on this sort of substrate, so these values' errors may be larger. The scale of Al is set in a metallic crystal, and carries over to other materials less well. On such scales r²SCAN's binding energies of gases were off from measurements by -0.1 to +0.1 eV for Sn, -1.2 to -0.3 eV for Ti, -1.1 to -0.3 eV for Cr, +0.3 to +0.4 eV for Fe and +0.2 to +0.9 eV for Co (at most 0.3%), and no other element was tested. A distance between such a line and another element's has that error too, and shifts between like compounds should be surer. On the molecules by which we chose the PAW files, r²SCAN's shifts differed on average from those of all-electron PySCF, whose whole core relaxes, by 0.18 eV for Si (7%; 6 molecules; 0.11 eV in the final-state part alone), 0.04 eV for N (1%; 8 molecules; 0.02 eV in the final-state part alone), 0.05 eV for C (1%; 10 molecules; 0.03 eV in the final-state part alone), 0.15 eV for Al (6%; 6 molecules; 0.09 eV in the final-state part alone) and 0.03 eV for O (2%; 8 molecules; 0.05 eV in the final-state part alone). In tests on a few insulators and semiconductors, a line moved by 0.03 eV on average and 0.16 at most with the holes twice as far apart, at the same coverage (21 holes, in PBEsol); by 0.03 eV on average and 0.10 at most with a thicker slab (9 holes, in PBEsol); by 0.01 eV on average and 0.08 at most with a finer k-mesh (15 holes, in PBEsol); by 0.03 eV on average and 0.13 at most with a cutoff of 600 eV and exact projectors (9 holes, in r²SCAN). Between our thin slabs of one compound, the distance of the substrate's own lines from each other varies by up to about 0.4 eV (0.7 in SrTiO₃). No shift of a surface species from a free molecule was checked against measurements, and such a one also has the error of the face's vacuum level. The lines are for this coverage, and include the field of the species in the other cells. In three PBEsol tests outside metals, a quarter of the coverage moved a line by 0.14 to 0.37 eV, or 14 to 27% of the species' change to the vacuum level. A line also depends on its structure: bonds 0.02 Å shorter moved one molecule's Hf 4f by 0.22 eV.", "substrate": {"about": "Its own lines are of a hole on one atom near the clean slab's middle, which is only 4 Å under its outermost atoms, moved by their initial-state shifts to the mean of that element's atoms there.", "binding_energy_eV": {"Al 2p3/2": {"r²SCAN": 77.52, "HSE06": 77.42, "PBEsol": 77.28}, "O 1s": {"r²SCAN": 534.24, "HSE06": 534.16, "PBEsol": 534.34}}, "standard_deviation_of_those_atoms'_levels_in_r²SCAN_eV": {"Al": 0.13, "O": 0.04}, "electronic_permittivity_in_the_slab's_middle_in_r²SCAN": 3.1, "change_of_the_vacuum_level_from_the_clean_face's_in_r²SCAN_eV": 0.41}, "lines": [{"line": "Si 2p3/2", "atom": "Si1", "which_is": "Si in SiH(NMe2)3 (which has no bond to the surface), bonded to H and 3 N", "atoms_like_it_with_itself": 1, "bond_lengths_ang": {"H": [1.5], "N": [1.7, 1.74, 1.75]}, "height_over_the_clean_face's_outermost_heavy_atom_ang": 3.8, "binding_energy_eV": {"r²SCAN": 105.35, "HSE06": 105.38, "PBEsol": 105.28}, "shifts": [{"from": "free SiH(NMe2)3's Si bonded to H and 3 N", "eV": {"r²SCAN": -0.81, "HSE06": -0.83, "PBEsol": -0.81}, "initial-state_part_in_r²SCAN_eV": -0.1, "final-state_part_in_r²SCAN_eV": -0.71}], "in_r²SCAN": {"bader_charge_without_and_with_the_hole_e": [2.97, 2.71], "species'_gain_of_bader_electrons_with_the_hole": 0.07, "correction_for_the_hole's_images_already_included_eV": 2.72}}, {"line": "N 1s", "atom": "N2", "which_is": "N in SiH(NMe2)3 (which has no bond to the surface), bonded to 2 C and Si", "atoms_like_it_with_itself": 3, "bond_lengths_ang": {"C": [1.46, 1.46], "Si": [1.74]}, "hydrogen_bonds": ["accepted from O, 2.11 Å from the H"], "height_over_the_clean_face's_outermost_heavy_atom_ang": 3.0, "binding_energy_eV": {"r²SCAN": 402.78, "HSE06": 402.8, "PBEsol": 402.92}, "shifts": [{"from": "free SiH(NMe2)3's N bonded to 2 C and Si", "eV": {"r²SCAN": -0.96, "HSE06": -0.99, "PBEsol": -0.99}, "initial-state_part_in_r²SCAN_eV": -0.14, "final-state_part_in_r²SCAN_eV": -0.82}], "in_r²SCAN": {"bader_charge_without_and_with_the_hole_e": [-1.52, -1.32], "species'_gain_of_bader_electrons_with_the_hole": 0.08, "range_of_the_like_atoms'_initial-state_shifts_from_this_one_eV": [-0.09, 0.0], "correction_for_the_hole's_images_already_included_eV": 2.66}}, {"line": "C 1s", "atom": "C3", "which_is": "C in SiH(NMe2)3 (which has no bond to the surface), bonded to 3 H and N", "atoms_like_it_with_itself": 6, "bond_lengths_ang": {"H": [1.09, 1.09, 1.1], "N": [1.47]}, "height_over_the_clean_face's_outermost_heavy_atom_ang": 2.8, "binding_energy_eV": {"r²SCAN": 289.74, "HSE06": 289.75, "PBEsol": 289.71}, "shifts": [{"from": "free SiH(NMe2)3's C bonded to 3 H and N", "eV": {"r²SCAN": -1.39, "HSE06": -1.39, "PBEsol": -1.41}, "initial-state_part_in_r²SCAN_eV": -0.47, "final-state_part_in_r²SCAN_eV": -0.92}], "in_r²SCAN": {"bader_charge_without_and_with_the_hole_e": [0.34, -0.79], "species'_gain_of_bader_electrons_with_the_hole": 0.07, "range_of_the_like_atoms'_initial-state_shifts_from_this_one_eV": [-0.09, 0.17], "correction_for_the_hole's_images_already_included_eV": 2.62}}], "agreement_of_the_functionals": {"shifts_whose_sign_they_agree_on": 3, "shifts_whose_sign_they_disagree_on": 0, "their_mean_span": "0.02 eV, or 2% of the shifts' mean size"}, "structure": {"about": "In Å, with z along the outward normal. The atoms with lines are numbered, and the rest of the species and the slab's nearest atoms follow.", "cell_ang": [[12.576, 0.0, 0.0], [-6.288, 10.891, 0.0], [0.0, 0.0, 23.0]], "atoms": ["Si1 0.00 0.00 0.00", "N2 -1.25 -0.91 -0.81", "C3 -0.77 2.40 -0.99", "H -0.50 0.40 1.35", "C 1.74 -1.48 1.56", "N 1.42 -0.90 0.27", "C 2.30 -1.35 -0.79", "H 1.64 -2.57 1.54", "H 1.07 -1.09 2.33", "H 2.77 -1.24 1.85", "H 1.98 -0.96 -1.76", "H 2.31 -2.45 -0.86", "H 3.34 -1.04 -0.60", "C 1.58 2.13 -0.62", "N 0.33 1.43 -0.94", "H 2.42 1.43 -0.62", "H 1.55 2.63 0.36", "H 1.77 2.89 -1.39", "H -1.02 2.80 0.00", "H -1.67 1.93 -1.41", "H -0.50 3.23 -1.65", "C -1.10 -2.36 -0.84", "C -2.64 -0.53 -0.56", "H -0.08 -2.64 -1.11", "H -1.77 -2.79 -1.60", "H -1.35 -2.83 0.12", "H -3.08 -1.16 0.22", "H -2.71 0.51 -0.23", "H -3.24 -0.62 -1.47", "H 0.11 1.23 -2.90", "H -0.99 -0.82 -2.90", "H -3.59 -2.06 -3.01", "O 1.45 -0.62 -3.83", "H -1.53 2.93 -3.59", "H -1.38 -3.03 -3.81", "H 2.29 -0.13 -3.84", "O -2.11 -3.67 -3.84", "H 1.17 -3.54 -2.98", "H -2.20 1.38 -3.77", "O 0.55 4.07 -3.83", "O 2.51 2.24 -3.81", "O -1.95 3.76 -3.82", "O -3.79 -1.68 -3.87", "H 4.53 -0.43 -3.00", "O -3.04 0.92 -3.78", "H 2.93 1.44 -3.49", "O -0.20 1.44 -3.81", "H 3.65 4.24 -3.00", "O 0.77 -3.28 -3.81", "O 3.42 -2.44 -3.81", "H -0.82 5.81 -2.98", "H 1.41 4.51 -3.80", "O -1.09 -1.03 -3.85"]}, "run_times": ["the ground state of a slab in VASP, in PBEsol and then r²SCAN and then HSE06, with its answer to a field (183 atoms): 1,991 s on 16 vCPUs (AMD EPYC).", "a core hole of a slab in VASP, in PBEsol and then r²SCAN and then HSE06, 3 runs (183 atoms): 717 to 1,372 s each on 16 vCPUs (AMD EPYC, Intel Xeon)."]}